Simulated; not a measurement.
{"formula": "La6Bi3As2Se", "space_group": "C2/m", "property": "relaxed structure and formation energy", "method": {"name": "r²SCAN+rVV10", "program": "dft"}, "notes": ["A learned potential took the relaxation's first steps, and DFT finished it. No distortion of lower symmetry was looked for, except any that an order of spins or orbitals brings, so the crystal may be unstable against one.", "The values with spin–orbit coupling rest on a further run, with no atom moved. All the others leave it out.", "The hull is built from a list of measured and predicted phases of these elements, in the same method. Most of those were relaxed by a learned potential and then loosely by DFT, which in a few left the potential's cell as it was.", "Without spin–orbit coupling, which lowers free atoms of Tl, Pb, Bi and Po, the cohesive energy is too high.", "The states at the Fermi level are averaged over about 0.1 eV.", "A label such as La1 counts that element's sites, in the structure's order.", "The formation energy is relative to double hcp La, rhombohedral Bi, grey As and trigonal Se.", "Our list of phases has no other structure of this formula, so none was compared."], "structure": {"cell": {"a": 19.687, "b": 4.505, "c": 9.042, "beta": 103.49}, "sites": [["La", "4i", 0.1652, 0, 0.5962], ["La", "4i", 0.1712, 0, 0.073], ["La", "4i", 0.4948, 0, 0.2544], ["Bi", "2a", 0, 0, 0], ["Bi", "4i", 0.3349, 0, 0.6662], ["As", "4i", 0.3339, 0, 0.1678], ["Se", "2c", 0, 0, 0.5]], "relaxed_in": "r²SCAN+rVV10", "before_relaxation": {"source": "a calculated one from the Alexandria database", "space_group": "C2/m", "cell": {"a": 19.762, "b": 4.52, "c": 9.083, "beta": 103.59}, "sites": [["La", "4i", 0.1648, 0, 0.5968], ["La", "4i", 0.1714, 0, 0.0722], ["La", "4i", 0.4946, 0, 0.2553], ["Bi", "2a", 0, 0, 0], ["Bi", "4i", 0.3349, 0, 0.6662], ["As", "4i", 0.3338, 0, 0.1678], ["Se", "2c", 0, 0, 0.5]]}}, "values": {"formation_energy_eV_per_atom": -1.637, "energy_above_hull_meV_per_atom": 34, "cohesive_energy_eV_per_atom": 5.12, "band_gap_eV": 0.0, "states_at_fermi_level_per_eV_per_atom": 0.24, "unenhanced_sommerfeld_coefficient_mJ_per_K2_per_mol_of_atoms": 0.56, "density_g_per_cm3": 7.19, "volume_Å3_per_atom": 32.49, "magnetic_order": "none", "formation_energy_with_spin_orbit_eV_per_atom": -1.633, "band_gap_with_spin_orbit_eV": 0.0, "states_at_fermi_level_with_spin_orbit_per_eV_per_atom": 0.25, "dimensions_of_bonding": 3, "is_polar": false, "nearest_neighbours_Å": {"La–As": 3.08, "La–Se": 3.15, "La–Bi": 3.24}, "neighbours": {"La1": "2 As at 3.10 Å, 1 Se at 3.16 Å and 3 Bi (1 at 3.25 and 2 at 3.27 Å)", "La2": "3 As at 3.12 Å and 3 Bi at 3.28 Å", "La3": "1 As at 3.08 Å, 2 Se at 3.15 Å and 3 Bi (2 at 3.24 and 1 at 3.26 Å)", "Bi1 and Bi2": "6 La at 3.24 to 3.28 Å [octahedron, angles 86 to 93°]", "As": "6 La (1 at 3.08, 2 at 3.10 and 3 at 3.12 Å) [AsLa₆ octahedron, angles 87 to 93°]", "Se": "6 La (4 at 3.15 and 2 at 3.16 Å) [SeLa₆ octahedron, angles 87 to 93°]"}, "lowest_mixture_of_other_formulas": [{"formula": "LaBi", "space_group": "Fm-3m", "share_of_atoms": 0.5, "formation_energy_eV_per_atom": -1.305, "structure_is_from": "the Materials Project"}, {"formula": "La3As2Se", "space_group": "Immm", "share_of_atoms": 0.5, "formation_energy_eV_per_atom": -2.037, "structure_is_from": "Alexandria"}], "energy_above_that_mixture_meV_per_atom": 34}, "notes_on_the_results": {"notes": ["Through its 2 As and 1 Se, La1 shares edges with 3 La, and corners with 9 La (La–As/Se–La 92 to 180°). Through its 3 As, La2 shares edges with 3 La, and corners with 9 La (La–As–La 92 to 179°). Through its 1 As and 2 Se, La3 shares edges with 3 La, and corners with 9 La (La–As/Se–La 91 to 180°). That count leaves out Bi.", "No lower state came from starting with parallel spins."], "on_the_method": {"known_error": "On compounds with a large volume per atom in our tests, it missed measured formation enthalpies by 0.06 eV per atom and volumes by 1.7% on average. Its competing phases and elements may have used any of our builds. Put on one zero, their energies agreed within 0.13 meV per atom in nine of ten, but about one magnetic run in fifty ended in another state."}}, "run_times": {"relaxation_and_ground_state": ["The learned potential PET-MAD, first guess at the structure, which DFT may not use (12 atoms): 11 s on 4 vCPUs (AMD EPYC).", "r²SCAN+rVV10 single point (12 atoms, 24 k-points, spin-polarised): 18 s on 4 vCPUs (AMD EPYC).", "r²SCAN+rVV10 single point, 4 runs (12 atoms): from 9 s (96 k-points, light settings) to 15 s (270 k-points) on 16 vCPUs (AMD EPYC), summing to 51 s.", "r²SCAN+rVV10 relaxation (12 atoms, 108 k-points, 4 steps): 18 s on 16 vCPUs (AMD EPYC).", "r²SCAN+rVV10 single point with band energies (12 atoms, 135 k-points, bands at 196 k-points): 27 s on 16 vCPUs (AMD EPYC).", "r²SCAN+rVV10 single point with density of states (12 atoms, 80 k-points, 640-point k-mesh for the density of states): 27 s on 16 vCPUs (AMD EPYC).", "r²SCAN+rVV10+SOC single point with density of states (12 atoms, 80 k-points, 640-point k-mesh for the density of states): 2.0 min on 16 vCPUs (AMD EPYC).", "Together these used 66 vCPU-minutes."]}}